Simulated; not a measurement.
{"formula": "Ti4GaC2", "space_group": "Cmcm", "property": "orbital make-up of the electronic states", "method": {"name": "r²SCAN, with Löwdin's projections of the states", "program": "our DFT code", "known_error": "In our tests on 61 crystals, our DFT code and VASP agreed within 0.05 eV on a centre and 1 point on a share nine times in ten, but another choice of orbitals often changes a share by 10 to 60% of itself, and typically moves a centre by 0.1 eV, or by 0.3 for an early metal's d and 0.7 for a metal's p."}, "notes": ["Our DFT code projects the states on free atoms' orbitals, made orthogonal by Löwdin's method, and our own script averages over energy, so counts and shares are approximate.", "A shell's centre is the mean energy of the middle 80% of its filled states, over all its element's atoms, and its marks are the means around their 10% and 90% points. Its count includes its share of the bonds, so a formally empty shell has one too.", "Energies are from the Fermi level, and states are counted down to −17 eV. A shell may have gaps between its marks, so its centre is a mean and needn't be a level. Weight in a distant band can pull a mark far out, and the centre too.", "Densities of states are of both spins, and are converged to about 5%, except beside narrow peaks and in dips. Those at the Fermi level are averaged over about 0.1 eV, so beside a steep edge they take in its tail.", "The rest of the states lies in shells that aren't named, such as most elements' outer s, or in no orbital, as between the atoms. Most metals' empty p shells aren't projected on, so their neighbours' counts and shares take in part of that weight."], "values": {"filled_shells": {"Ti 3d": {"electrons_per_atom": 2.8, "centre_eV": -2.13, "lower_mark_eV": null, "upper_mark_eV": -0.4}, "Ga 4s": {"electrons_per_atom": 1.2, "centre_eV": -6.7, "lower_mark_eV": -7.9, "upper_mark_eV": -3.6}, "Ga 4p": {"electrons_per_atom": 2.6, "centre_eV": -2.22, "lower_mark_eV": -5.4, "upper_mark_eV": -1.0}, "C 2p": {"electrons_per_atom": 3.4, "centre_eV": -3.23, "lower_mark_eV": -4.6, "upper_mark_eV": -2.0}}, "states_at_the_fermi_level_per_eV_per_atom": 0.5, "mean_states_per_eV_per_atom_in_ranges_from_the_fermi_level": {"−1.5 to 0 eV": 0.61, "−0.3 to 0 eV": 0.49, "0 to 0.3 eV": 0.49, "0 to 1.5 eV": 0.52}, "shares_at_the_fermi_level_percent": {"Ti 3d": 88, "C 2p": 4, "Ga 4p": 4, "the rest": 4}, "states_at_the_fermi_level_per_eV_per_atom_of_its_element": {"Ti 3d": 0.77, "Ga 4s": 0.007, "Ga 4p": 0.15, "C 2p": 0.075}}, "structure": {"cell": {"a": 3.151, "b": 10.484, "c": 11.01}, "sites": [["Ti", "4a", 0, 0, 0], ["Ti", "4c", 0, 0.4163, 0.25], ["Ti", "8f", 0, 0.259, 0.6043], ["Ga", "4c", 0, 0.1106, 0.25], ["C", "8f", 0, 0.3652, 0.0593]], "relaxed_in": "r²SCAN", "starting_structure": "a calculated one from the Alexandria database"}, "ground_state": {"method": "r²SCAN", "program": "our DFT code", "energy_above_hull_meV_per_atom": 36, "magnetic_order": "none"}, "notes_on_the_results": {"notes": ["Part of Ti 3d lies far down, among the s bands, which pull its lower mark down to −6.2 eV, so that isn't given as a value.", "Within 1.5 eV of the Fermi level the density of states, per eV and atom and averaged over about 0.1 eV, is highest (1.13) at −1.35 eV. It stays above half of that from −1.63 to −1.23 eV. Within 1.5 eV of the Fermi level it is lowest (0.39) at −1.10 eV."]}, "run_times": {"this_property": ["Our DFT code, r²SCAN single point with density of states (14 atoms, 576 k-points, 2,904-point k-mesh for the density of states): 56 s on 16 vCPUs (AMD EPYC)."]}}